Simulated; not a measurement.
{"formula": "SrCeCuS4", "space_group": "P2_1/m", "property": "relaxed structure and formation energy", "method": {"name": "r²SCAN", "program": "dft", "known_error": "On compounds other than oxides and halides in our tests, it missed measured formation enthalpies by 0.06 eV per atom and volumes by 1.6% on average. Its competing phases and elements may have used any of our builds. Put on one zero, their energies agreed within 0.13 meV per atom in nine of ten, but about one magnetic run in fifty ended in another state."}, "notes": ["A learned potential took the relaxation's first steps, and DFT finished it. No distortion of lower symmetry was looked for, except any that an order of spins or orbitals brings, so the crystal may be unstable against one.", "The hull is built from a list of measured and predicted phases of these elements, in the same method. Most of those were relaxed by a learned potential and then loosely by DFT, which in a few left the potential's cell as it was.", "In our tests the cohesive energies of 22 transition metals missed by 0.4 eV per atom on average, and a compound carries its elements' errors in proportion.", "The states at the Fermi level are averaged over about 0.1 eV.", "A label such as S1 counts that element's sites, in the structure's order.", "Our list of phases has no other structure of this formula, so none was compared.", "r²SCAN leaves the 4f electron of trivalent Ce at the Fermi level, which can make an insulator a metal. A partly filled 4f shell has several states in r²SCAN, and a calculation can end in one that is up to 0.1 eV per atom above the lowest."], "caution": "Some of these results are doubtful; see the notes after them.", "structure": {"cell": {"a": 6.793, "b": 5.611, "c": 8.334, "beta": 107.2}, "sites": [["Sr", "2e", 0.2294, 0.25, 0.4362], ["Ce", "2e", 0.233, 0.25, 0.9359], ["Cu", "2e", 0.742, 0.25, 0.8144], ["S", "2e", 0.922, 0.25, 0.0888], ["S", "2e", 0.9357, 0.25, 0.6356], ["S", "4f", 0.4845, 0.5159, 0.766]], "relaxed_in": "r²SCAN", "before_relaxation": {"source": "a calculated one from the Alexandria database", "space_group": "P2_1/m", "cell": {"a": 6.851, "b": 5.56, "c": 8.395, "beta": 107.1}, "sites": [["Sr", "2e", 0.2286, 0.25, 0.4364], ["Ce", "2e", 0.2319, 0.25, 0.9367], ["Cu", "2e", 0.7449, 0.25, 0.8142], ["S", "2e", 0.9213, 0.25, 0.0887], ["S", "2e", 0.939, 0.25, 0.6365], ["S", "4f", 0.4831, 0.5162, 0.766]]}}, "values": {"formation_energy_eV_per_atom": -1.656, "energy_above_hull_meV_per_atom": 24, "cohesive_energy_eV_per_atom": 4.72, "band_gap_eV": 0.0, "states_at_fermi_level_per_eV_per_atom": 0.29, "unenhanced_sommerfeld_coefficient_mJ_per_K2_per_mol_of_atoms": 0.69, "density_g_per_cm3": 4.59, "volume_Å3_per_atom": 21.67, "magnetic_order": "ferromagnetic", "kind_of_order_is_decided_in_this_method": false, "net_moment_μB_per_formula_unit": 0.17, "dimensions_of_bonding": 3, "is_polar": false, "nearest_neighbours_Å": {"Cu–S": 2.24, "Ce–S": 2.71, "Sr–S": 2.95}, "neighbours": {"Sr": "8 S at 2.95 to 3.21 Å", "Ce": "8 S at 2.71 to 2.98 Å and 1 Cu at 3.19 Å", "Cu": "4 S (2 at 2.24, 1 at 2.25 and 1 at 2.26 Å) and 1 Ce at 3.19 Å [CuS₄, with angles of 83, 110, 115 and 117°]", "S1": "1 Cu at 2.25 Å, 3 Ce (1 at 2.77 and 2 at 2.98 Å) and 1 Sr at 3.03 Å", "S2": "1 Cu at 2.26 Å, 1 Ce at 2.71 Å and 3 Sr (1 at 2.95 and 2 at 3.01 Å)", "S3": "1 Cu at 2.24 Å, 1 S at 2.63 Å, 2 Ce at 2.93 and 2.96 Å and 2 Sr at 3.16 and 3.21 Å"}, "shortest_distances_of_other_pairs_Å": {"Sr–Cu": 3.54}, "lowest_mixture_of_other_formulas": [{"formula": "Sr2CeCu2S5", "space_group": "C2/m", "share_of_atoms": 0.714, "formation_energy_eV_per_atom": -1.726, "structure_is_by_analogy": true}, {"formula": "CeS3", "space_group": "P2_1/m", "share_of_atoms": 0.286, "formation_energy_eV_per_atom": -1.567, "structure_is_by_analogy": true}], "energy_above_that_mixture_meV_per_atom": 24}, "notes_on_the_results": {"notes": ["Through its 8 S, Sr shares faces with 2 Ce, edges with 4 Sr, 2 Ce and 3 Cu, and corners with 2 Sr, 4 Ce and 2 Cu. Through its 8 S, Ce shares faces with 2 Sr, edges with 2 Sr, 4 Ce and 4 Cu, and corners with 4 Sr and 2 Ce. Through its 4 S, Cu shares edges with 3 Sr and 4 Ce, and corners with 2 Sr.", "The formation energy is relative to fcc Sr (ferromagnetic in r²SCAN, unlike the real metal; the moments lower that metal by about 8 meV per Sr atom), fcc Ce, fcc Cu and orthorhombic S₈.", "The magnetic order is undecided, since the lowest states are too close to rank with confidence. DFT often gives a metal weak moments that the real one lacks, so this one's may not be real.", "Its electrons could fill whole bands, but these overlap the next by at least 1.18 eV."]}, "run_times": {"relaxation_and_ground_state": ["The learned potential PET-MAD, first guess at the structure, which DFT may not use (14 atoms): 13 s on 4 vCPUs (AMD EPYC).", "r²SCAN single point (14 atoms, 36 k-points, spin-polarised): 42 s on 4 vCPUs (Intel Xeon).", "r²SCAN single point, 22 runs: from 10 s (14 atoms, 160 k-points, light settings) to 1.9 min (28 atoms, 80 k-points, spin-polarised, light settings) on 16 vCPUs, summing to 19 min.", "r²SCAN relaxation, 7 runs: from 40 s (14 atoms, 144 k-points, 6 steps) to 3.7 min (28 atoms, 144 k-points, spin-polarised, 5 steps) on 16 vCPUs, summing to 13 min.", "r²SCAN single point with band energies (14 atoms, 150 k-points, bands at 228 k-points): 34 s on 16 vCPUs (Intel Xeon).", "Together these used 8.5 vCPU-hours."]}}